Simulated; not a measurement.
{"formula": "W2RhIr5", "space_group": "Amm2", "property": "surface energy and work function", "of": {"face": "(0 1 1)", "terminations": ["RhIr, with WIr at 0.80 Å beneath it as cut", "2 Ir, with WIr at 0.80 Å beneath it as cut"]}, "method": {"name": "r²SCAN on a slab", "program": "dft", "known_error": "In our r²SCAN tests, work functions were 0.2 eV too low on average and up to 0.7 (37 faces of 16 crystals), and five elements' mean surface energies within 21% of measurement; compounds' are untested."}, "notes": ["The surface stress is rough: in our test on one face of a metal, it went from 0.8 to 1.9 N/m with the mesh and the thickness.", "The cut breaks 20.7 Ir–Ir (2.70 to 2.74 Å), 12.4 Rh–Ir (2.71 to 2.75 Å), 12.4 W–Ir (2.74 to 2.75 Å) and 4.1 W–Rh (2.75 Å) bonds per nm², for the two new faces together.", "The slab's two sides differ, so its energy and stress are their means, and any pair of numbers is in the order of the terminations.", "The slab is bare and stoichiometric. A learned potential (PET-OMat) chose its cut and starting positions, from which r²SCAN relaxed it, with its middle held. A reconstruction may have been missed, and no other thickness was tried.", "The values leave out spin–orbit coupling."], "structure": {"cell": {"a": 4.389, "b": 5.504, "c": 9.52}, "sites": [["W", "2a", 0, 0, 0], ["W", "2b", 0.5, 0, 0.3325], ["Rh", "2a", 0, 0, 0.4986], ["Ir", "2b", 0.5, 0, 0.8312], ["Ir", "4d", 0, 0.2489, 0.7493], ["Ir", "4e", 0.5, 0.249, 0.5818]], "relaxed_in": "r²SCAN", "starting_structure": "a calculated one from the Open Quantum Materials Database", "slab": {"atoms": 24, "thickness_A": 14.3, "surface_cell": {"a": 4.39, "b": 5.5, "gamma": 90.0}}}, "values": {"mean_surface_energy_J_per_m2": 3.01, "work_function_eV": [5.01, 5.16], "mean_tensile_surface_stress_averaged_over_directions_N_per_m": 3.3, "outer_atoms_move_out_from_slab_middle_A": [{"Ir": -0.12, "Rh": -0.08}, {"Ir": -0.11}]}, "ground_state": {"method": "r²SCAN", "program": "dft", "energy_above_hull_meV_per_atom": 0, "magnetic_order": "none"}, "run_times": {"this_property": ["The learned potential PET-OMat, first guess at the structure, which DFT may not use (8 atoms): 7 s on 4 vCPUs (AMD EPYC).", "The learned potential PET-OMat, screening and relaxations of candidate slabs, 3 runs (at most 112 atoms): from 50 s (1 face) to 2.1 min (12 faces) on 16 vCPUs, summing to 4.1 min.", "r²SCAN relaxation in a fixed cell, 3 runs (24 atoms, cell with vacuum): from 29 s (63 k-points, 6 steps) to 39 s (49 k-points, 6 steps) on 16 vCPUs, summing to 1.7 min.", "r²SCAN single point, 6 runs: from 17 s (8 atoms, 1,820 k-points) to 77 s (24 atoms, 130 k-points, cell with vacuum) on 16 vCPUs, summing to 5.2 min.", "Together these used 2.9 vCPU-hours.", "These runs were for 3 cuts of its faces together."]}}